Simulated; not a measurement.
{"formula": "Sc6InAl5", "space_group": "Immm", "property": "Bader charges", "method": {"name": "r²SCAN, with Bader's analysis of the density", "program": "our DFT code", "known_error": "In our tests on over 100 crystals, our DFT code's and VASP's mean charges of an element differed by 0.01 e in the median, and by about 0.3 e at most, in perchlorates, where our DFT code's match a calculation with all the electrons."}, "notes": ["Sites are numbered by element in the order of the structure's list, and are given only where an element's atoms differ by 0.05 e or more.", "A Bader charge is not an oxidation state: in a salt it's usually smaller, and in an alloy it also counts how the atoms share the space.", "Our own script averages the atoms' charges, and gives any maximum of the density on a bond between two like atoms of a non-metal or metalloid to those atoms.", "Electrons between the atoms, as in an electride, count as an atom's unless the density has a maximum there."], "structure": {"cell": {"a": 4.803, "b": 6.821, "c": 14.417}, "sites": [["Sc", "4g", 0, 0.2564, 0], ["Sc", "8l", 0, 0.247, 0.331], ["In", "2b", 0, 0.5, 0.5], ["Al", "2c", 0.5, 0.5, 0], ["Al", "4i", 0, 0, 0.1654], ["Al", "4j", 0.5, 0, 0.3332]], "relaxed_in": "r²SCAN", "starting_structure": "a calculated one from the Alexandria database"}, "values": {"mean_charges_e": {"Sc": 1.29, "In": -1.35, "Al": -1.27}, "charges_of_unlike_sites_e": {"Al1": -1.25, "Al2": -1.24, "Al3": -1.32}, "mean_basin_volumes_Å3": {"Sc": 12.8, "In": 28.8, "Al": 26.2}}, "ground_state": {"method": "r²SCAN", "program": "our DFT code", "energy_above_hull_meV_per_atom": 27, "magnetic_order": "none"}, "run_times": {"this_property": ["Our DFT code, r²SCAN single point with Bader charges (12 atoms, 432 k-points): 11 s on 16 vCPUs (AMD EPYC)."]}}